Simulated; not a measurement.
{"formula": "Y6GeSi2Se3", "space_group": "C2/m", "property": "optical response and colour of a metal", "method": {"name": "r²SCAN", "program": "dft", "known_error": "In our tests on 21 metals, its reflectance near 633 nm missed the measured one by 4 percentage points in the median, but by 19 to 28 in copper, TiN and AuAl₂, and in an earlier test by 38 in VN."}, "notes": ["The spectrum is that of independent particles, without local fields or spin–orbit coupling. The free electrons' damping isn't calculated, but taken as 0.1 eV. The transitions between bands are smeared by 0.1 eV, and their lifetimes, which would smooth peaks and dips, are left out.", "A reflectance is a flat surface's at normal incidence, and the colour is that of its mirror reflection in daylight. They and ε are means over polarisations. The film is free-standing and has that mean ε, and the sunlight is AM1.5G. The sphere is far smaller than the wavelength, and a value for a range is a mean over photon energy.", "The lowest plasmon is taken as the first energy at which ε₁ rises through zero with an ε₂ under 2, or under 5 if that zero is sharp. The strongest peak of energy loss can lie far higher. Over 8 eV ε₁ often grazes zero, so the plasmon can be many eV wide, and another zero could have counted. Its energy hasn't been tested against measurement."], "structure": {"cell": {"a": 18.075, "b": 4.115, "c": 8.303, "beta": 103.94}, "sites": [["Y", "4i", 0.1637, 0, 0.0922], ["Y", "4i", 0.1702, 0, 0.5751], ["Y", "4i", 0.4964, 0, 0.7575], ["Ge", "2a", 0, 0, 0], ["Si", "4i", 0.3333, 0, 0.6665], ["Se", "2c", 0, 0, 0.5], ["Se", "4i", 0.3334, 0, 0.1666]], "relaxed_in": "r²SCAN", "starting_structure": "a calculated one from the Alexandria database"}, "values": {"unscreened_plasma_energy_of_free_electrons_eV": 2.09, "least_unscreened_plasma_energy_over_polarisations_eV": 1.86, "polarisation_of_plasmon_and_onset": "in the direction in which the crystal conducts best", "lowest_plasmon_eV": 15.52, "interband_onset_eV": null, "reflectance_percent": {"450 nm": 32, "550 nm": 34, "633 nm": 38, "650 nm": 38}, "permittivity_at_633_nm": {"ε1": 4.6, "ε2": 10}, "interband_ε2": {"0.5 eV": 14, "0.75 eV": 13, "1 eV": 13, "1.25 eV": 13, "1.5 eV": 13, "2 eV": 9.8, "3 eV": 8.0, "5 eV": 7.0}, "colour_CIELAB": {"L*": 65, "a*": 2, "b*": 3, "C*": 4}, "sunlight_absorbed_by_an_opaque_piece_percent": 61, "daylight_through_a_10_nm_film_percent": 43, "width_of_hyperbolic_range_eV": 0.0, "absorption_of_a_small_sphere_in_water_um2_per_um3": {"400 to 700 nm": 16, "700 to 1350 nm": 6.5}, "mean_interband_ε2_from_800_to_2500_nm": 13}, "ground_state": {"method": "r²SCAN", "program": "dft", "energy_above_hull_meV_per_atom": 24, "magnetic_order": "none"}, "notes_on_the_results": {"notes": ["The free electrons' plasma energy is 2.09 eV (2.2 along b, 2.2 at 49° from a and 1.9 at 35° from c). The plasmon is given for light polarised in the direction in which the crystal conducts best. That polarisation's ε₁ first rises through zero at 0.41 eV, but with an ε₂ of 25 that is too damped to count as a plasmon. The lowest zero that is sharp, or has little loss, is the plasmon at 15.52 eV.", "Up to 8 eV, the mean ε₂ of the transitions between bands has local peaks of 14 at 0.6 eV and 8.2 at 5.9 eV. For light polarised in the direction in which the crystal conducts best, the ε₂ of the transitions between bands is already over 1 at 0.3 eV, the lowest energy that is looked at, so no onset is given. A clear window, in which it stays under 1 just above the plasmon, is looked for only where the plasmon lies under 5 eV.", "The absorption of a small sphere of it in water has no strong, clear peak between 0.5 and 5 eV, but rises to 48 μm² per μm³ by 5 eV. The sphere's plasmon needs ε₁ near −3.5 and a small ε₂.", "From 5.95 eV to 7.13 eV, ε₁ is negative for one polarisation and positive for another. But to count as hyperbolic it has to be larger in size than ε₂ in both, and no such range is 0.05 eV wide. Within that stretch it comes nearest at 6.55 eV, where ε is −1.0 + 7.1i along b and 0.97 + 7.0i at 35° from c."]}, "run_times": {"this_property": ["r²SCAN single point with independent-particle optics (12 atoms, 240 k-points, 120-point k-mesh for the optics, 182 bands, k·p interpolation between the k-points): 53 s on 16 vCPUs (Intel Xeon)."]}}